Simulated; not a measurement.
{"stack_from_the_bottom_up": "Ru(0001) | 3 atomic planes of Ta-terminated rock-salt TaN(111) | NiAl(110)", "subject": "The electrical resistance and the adhesion of a thin crystalline layer between two conductors, as at the floor of a via in a chip's wiring.", "series": ["Ru(0001) | 3 atomic planes of Ta-terminated rock-salt TaN(111) | another conductor (what changes is that conductor, and with it the match of the lattices)", "NiAl(110) | 3 atomic planes of Ta-terminated rock-salt TaN(111) | another conductor (what changes is that conductor, and with it the match of the lattices)"], "method": {"structure": "Plane-wave PAW r²SCAN in our DFT code, at 0 K, with a smooth cutoff centred on 510 eV and no spin–orbit coupling. The slab has 263 atoms and 130 Å², with vacuum beyond it and a dipole correction. Its crystals share one plane lattice, at which each bulk was relaxed along the normal. Each lead's outer planes keep that bulk's spacing, and the upper ones move as one block. The rest was relaxed with 8 k-points in the plane and 0.2 eV of Gaussian smearing, without spin.", "search": "The learned potentials PET-MAD-XS and PET-MAD proposed forms, in 360 relaxations and short anneals. Those varied each crystal's translation and twin, and the number of each lead's atoms at its face (by whole formula units), which come from or go to its bulk. 2 of 2 independent searches ended within 0.01 J/m² of PET-MAD's lowest. r²SCAN relaxed 6 forms, and the lowest that kept both leads' crystals whole is given. The faces, their terminations and orientation, and the repeat were chosen, and not searched. The interfaces were kept sharp, so mixing and reaction weren't tried. A separate search, which let N move, follows the structure.", "resistance": "Landauer transmission at zero bias between two semi-infinite perfect crystals, from plane-wave PAW DFT in our DFT code, in r²SCAN, PBEsol and LAK (the meta-GGA of Lebeda, Aschebrock and Kümmel), all on one structure. The junction's potential comes from a slab of 478 atoms, with about 15 Å or more of each crystal, k-points that span 38 Å or more, a Gaussian smearing of 0.1 eV and no search for lower electronic states. Each crystal's potential comes from a bulk run of its own. The plane waves fade out smoothly around 510 eV in r²SCAN, 480 eV in PBEsol and 570 eV in LAK. The conductance per area, G, is averaged over the electrons' energies at 300 K, with the atoms at rest, and is summed over 52 inequivalent k-points in r²SCAN, on a fixed mesh of 10×10. With G₁ and G₂ the perfect crystals' ballistic conductances, the specific resistance is 1/G − (1/G₁ + 1/G₂)/2, a formula that takes the arriving electrons' directions to be randomised. 1 fΩ m² is 10⁻¹⁵ Ω m².", "adhesion": "The work of adhesion parts two materials. A bare lead is left with a perfect, pure face, for which any atoms come from or go to its bulk, and a film stays on its other side. Each half keeps the stack's plane lattice, and was shaken and relaxed by r²SCAN, with no search for reconstructions. The energies are single points with 14 k-points and 0.15 eV of smearing, extrapolated to none, each with a search for lower electronic states, which tries other magnetic orders in r²SCAN only. PBEsol and RPBE use r²SCAN's structures, scaled evenly to their own mean volume of the two leads."}, "checks_and_errors": {"resistance": "This method missed its lab check. On sharp joins of 27 pairs of elemental metals, the main method differed from the resistances measured in cold, mostly sputtered multilayers by a factor of 1.8 on average, with 16 too high, and several off by over threefold. A magnet counted by a quarter of the sum of its two spins' resistances. Without the 4 pairs that mix most in those samples the mean factor was 1.6. Where two pairs' measurements differ by over 75%, it ordered them rightly 83% of the time. Through a layer of h-BN it was many orders of magnitude under the one measurement, whose transferred sheet may not have been in clean contact. We found no usable measurement for a conducting liner, a residue or a compound's join. As a second code, SIESTA with TBtrans repeated 88 of our smaller junctions in PBEsol, on the same structures and by the same formula. Of those, 53 had a liner or residue, and 81 were drawn at random. It gave no result on 2 more. It hadn't finished 2 more. Our DFT code's whole resistance differed from SIESTA's by a median 1.9%, and by at most 17%.", "adhesion": "Works of adhesion missed our lab check, on 12 similar pairs, nearly all with Cu. Clean cells at 0 K differed from the measurements, most of which were made hot, by 99% of their size on average (10 too high).", "our_tests_of_these_stacks": "In 12 stacks, longer leads with refined k-points moved the resistance by under 4%, but by 9% through graphene. In eight, denser k-points moved the work by under 1%. Relaxing 4 Å more of each lead moved the work by up to 3%, and the resistance by up to 4% in six joins and by 5, 9 and 21% through three crystalline films. In 11 such stacks drawn at random, a search of twice the effort from another seed found a form over 0.01 J/m² lower once, by 0.08 J/m². The match matters more: Mo(001) | TiN(001) | Mo(001) had about three times the resistance and twice the adhesion with Mo[100] along TiN[110], atom for atom, as with their cube axes aligned, at 8:9 cells. ", "limits": "The film has no vacancies or grain boundaries, and its atoms are at rest, so it lacks a real film's own resistivity, and its resistance needn't rise with its thickness. A real liner is often amorphous, off its formula or oxidised. A small repeat has no widely spaced misfit dislocations, and fixes the crystals' orientation and strain. The given work keeps TaN's Ta face ideal, both in the stack and bare, though the bare face is only a local minimum. "}, "layers_in_r²SCAN": {"lower Ru": {"crystal": "hcp", "surface_cells": 21, "principal_strains_in_the_plane_percent": [0.6, -2.6], "strain_along_the_normal_percent": 0.6}, "TaN": {"crystal": "rock salt", "surface_cells": 16, "principal_strains_in_the_plane_percent": [0.2, -2.9], "height_from_its_lowest_atom_to_its_highest_A": 2.99, "mean_and_largest_distance_of_an_atom_from_its_crystal's_site_A": [0.11, 0.32], "least_angle_between_its_closest_rows_of_metal_atoms_and_those_of_the_crystal_below_deg": 11}, "upper NiAl": {"crystal": "CsCl type", "surface_cells": 11, "principal_strains_in_the_plane_percent": [2.7, -0.6], "strain_along_the_normal_percent": -1.0, "least_angle_between_its_closest_rows_of_metal_atoms_and_those_of_the_crystal_below_deg": 11}, "atoms_added_to_the_lower_and_the_upper_lead's_perfect_face": [0, 0]}, "resistance": {"by_method": {"r²SCAN": {"specific_resistance_fOhm_m2": 1.48, "conductance_per_fOhm_m2": 0.4417, "perfect_crystal's_ballistic_conductance_per_fOhm_m2": {"lower Ru": 1.7, "upper NiAl": 1.02}, "percent_of_channels_reflected": {"lower Ru": 74.1, "upper NiAl": 56.7}, "percent_that_must_reflect_for_want_of_a_channel_at_the_same_wavevector_of_this_cell": {"lower Ru": 40.0, "upper NiAl": 0.0}, "change_in_the_resistance_on_every_other_k_point_percent": 0.1}, "PBEsol": {"specific_resistance_fOhm_m2": 1.45, "conductance_per_fOhm_m2": 0.4474, "perfect_crystal's_ballistic_conductance_per_fOhm_m2": {"lower Ru": 1.69, "upper NiAl": 1.02}, "percent_of_channels_reflected": {"lower Ru": 73.6, "upper NiAl": 56.3}, "percent_that_must_reflect_for_want_of_a_channel_at_the_same_wavevector_of_this_cell": {"lower Ru": 39.0, "upper NiAl": 0.0}, "change_in_the_resistance_on_every_other_k_point_percent": 0.5}, "LAK": {"specific_resistance_fOhm_m2": 1.51, "conductance_per_fOhm_m2": 0.4366, "perfect_crystal's_ballistic_conductance_per_fOhm_m2": {"lower Ru": 1.71, "upper NiAl": 1.02}, "percent_of_channels_reflected": {"lower Ru": 74.5, "upper NiAl": 57.3}, "percent_that_must_reflect_for_want_of_a_channel_at_the_same_wavevector_of_this_cell": {"lower Ru": 40.0, "upper NiAl": 0.0}, "change_in_the_resistance_on_every_other_k_point_percent": -0.1}}, "range_across_methods_as_percent_of_their_mean": 3.8, "what_it_adds_to_a_via_of_10_by_10_nm_in_r²SCAN_ohm": 14.8}, "adhesion": {"lower Ru | TaN": {"work_of_adhesion_J_m2": {"r²SCAN": 5.65, "PBEsol": 5.81, "RPBE": 4.86}, "work_functions_of_the_parted_faces_in_r²SCAN_eV": {"lower half": 5.01, "upper half": 5.03}}, "TaN | upper NiAl": {"work_of_adhesion_J_m2": {"r²SCAN": 4.17, "PBEsol": 4.29, "RPBE": 3.54}, "work_functions_of_the_parted_faces_in_r²SCAN_eV": {"lower half": 5.02, "upper half": 4.85}}}, "with_copper_for_comparison": {"Cu(111) | 3 atomic planes of Ta-terminated rock-salt TaN(111) | Cu(111)": {"specific_resistance_fOhm_m2": {"r²SCAN": 0.995, "PBEsol": 1.0, "LAK": 0.983}, "work_of_adhesion_J_m2": {"r²SCAN": 4.01, "PBEsol": 4.2, "RPBE": 3.21}, "notes": ["These values are for the TaN's ideal Ta face. The lowest form that we found with N moved out from beneath such a face (1 N at the lower face, where each plane has 9 sites) is 0.08 J/m² higher in r²SCAN (2% of that interface's work)."]}}, "bonds_and_charges_in_r²SCAN": {"lower Ru | TaN": {"spacing_of_the_two_first_layers_A": 2.25, "their_ranges_of_heights_A": [0.39, 0.15], "pairs_of_the_two_materials": {"Ru-N": {"shortest_A": 3.51}, "Ru-Ta": {"shortest_A": 2.45, "within_3.48_A": {"per_nm2": 44.5, "mean_A": 2.87}}}, "atoms_at_the_interface": {"lower Ru": {"Ru": {"atoms": 21, "mean_bader_charge_e": -0.36}}, "TaN": {"Ta": {"atoms": 16, "mean_bader_charge_e": 1.38}}}}, "TaN | upper NiAl": {"spacing_of_the_two_first_layers_A": 2.26, "their_ranges_of_heights_A": [0.46, 0.72], "pairs_of_the_two_materials": {"N-Al": {"shortest_A": 3.59}, "N-Ni": {"shortest_A": 3.48}, "Ta-Al": {"shortest_A": 2.6, "within_3.19_A": {"per_nm2": 20.0, "mean_A": 2.85}}, "Ta-Ni": {"shortest_A": 2.46, "within_3.3_A": {"per_nm2": 23.0, "mean_A": 2.81}}}, "atoms_at_the_interface": {"TaN": {"Ta": {"atoms": 16, "mean_bader_charge_e": 1.03}}, "upper NiAl": {"Ni": {"atoms": 11, "mean_bader_charge_e": -1.61}, "Al": {"atoms": 11, "mean_bader_charge_e": 1.56}}}}, "the leads' deeper relaxed planes": {"lower Ru": {"Ru": {"atoms": 42, "mean_bader_charge_e": 0.0}}, "upper NiAl": {"Ni": {"atoms": 22, "mean_bader_charge_e": -1.93}, "Al": {"atoms": 22, "mean_bader_charge_e": 1.88}}}, "net_bader_charge_e_per_nm2": {"lower Ru": -5.7, "TaN": 7.2, "upper NiAl": -1.5}}, "notes": ["These values are for the TaN's ideal Ta face. The lowest form that we found with N moved out from beneath such a face (1 N at the upper face, where each plane has 16 sites) is 0.06 J/m² higher in r²SCAN (1.3% of that interface's work)."], "structure": {"about": "The relaxed slab. Its first 42 atoms and its next 44 are perfect crystal, which the lower and the upper lead continue.", "cell_A": [[12.2714, 0.0, 0.0], [-5.7982, 10.6165, 0.0], [0.0, 0.0, 37.0]], "atoms_A": [["Ru", -0.005, 0.003, 8.643], ["Ru", -0.801, 2.531, 8.643], ["Ru", -1.598, 5.059, 8.643], ["Ru", -2.394, 7.587, 8.643], ["Ru", -3.19, 10.114, 8.643], ["Ru", 1.812, 2.026, 8.643], ["Ru", 1.016, 4.553, 8.643], ["Ru", 0.22, 7.081, 8.643], ["Ru", -0.576, 9.609, 8.643], ["Ru", 4.426, 1.52, 8.643], ["Ru", 3.63, 4.048, 8.643], ["Ru", 2.833, 6.575, 8.643], ["Ru", 2.037, 9.103, 8.643], ["Ru", 7.039, 1.014, 8.643], ["Ru", 6.243, 3.542, 8.643], ["Ru", 5.447, 6.07, 8.643], ["Ru", 4.651, 8.598, 8.643], ["Ru", 9.653, 0.509, 8.643], ["Ru", 8.857, 3.037, 8.643], ["Ru", 8.06, 5.564, 8.643], ["Ru", 7.264, 8.092, 8.643], ["Ru", -4.656, 9.602, 6.5], ["Ru", 0.346, 1.513, 6.5], ["Ru", -0.451, 4.041, 6.5], ["Ru", -1.247, 6.569, 6.5], ["Ru", -2.043, 9.097, 6.5], ["Ru", 2.959, 1.008, 6.5], ["Ru", 2.163, 3.536, 6.5], ["Ru", 1.367, 6.063, 6.5], ["Ru", 0.571, 8.591, 6.5], ["Ru", 5.573, 0.502, 6.5], ["Ru", 4.776, 3.03, 6.5], ["Ru", 3.98, 5.558, 6.5], ["Ru", 3.184, 8.085, 6.5], ["Ru", 8.186, -0.003, 6.5], ["Ru", 7.39, 2.524, 6.5], ["Ru", 6.594, 5.052, 6.5], ["Ru", 5.798, 7.58, 6.5], ["Ru", 5.001, 10.108, 6.5], ["Ru", 10.003, 2.019, 6.5], ["Ru", 9.207, 4.547, 6.5], ["Ru", -3.86, 7.074, 6.5], ["Ni", -4.904, 10.275, 28.233], ["Ni", 2.133, 3.519, 28.233], ["Ni", 3.371, 7.379, 28.233], ["Ni", 10.408, 0.623, 28.233], ["Ni", -0.626, 4.484, 28.233], ["Ni", 0.613, 8.344, 28.233], ["Ni", 7.649, 1.589, 28.233], ["Ni", 8.888, 5.449, 28.233], ["Ni", -2.145, 9.31, 28.233], ["Ni", 4.891, 2.554, 28.233], ["Ni", 6.129, 6.414, 28.233], ["Al", 2.893, 1.106, 28.233], ["Al", 4.131, 4.966, 28.233], ["Al", 5.369, 8.827, 28.233], ["Al", 0.134, 2.071, 28.233], ["Al", 1.373, 5.932, 28.233], ["Al", 2.611, 9.792, 28.233], ["Al", 9.648, 3.036, 28.233], ["Al", -1.386, 6.897, 28.233], ["Al", 5.651, 0.141, 28.233], ["Al", 6.889, 4.001, 28.233], ["Al", -4.144, 7.862, 28.233], ["Ni", 1.514, 1.589, 30.239], ["Ni", 2.752, 5.449, 30.239], ["Ni", 3.99, 9.31, 30.239], ["Ni", -1.245, 2.554, 30.239], ["Ni", -0.006, 6.414, 30.239], ["Ni", 1.232, 10.275, 30.239], ["Ni", 8.268, 3.519, 30.239], ["Ni", -2.765, 7.379, 30.239], ["Ni", 4.272, 0.623, 30.239], ["Ni", 5.51, 4.484, 30.239], ["Ni", 6.748, 8.344, 30.239], ["Al", 3.512, 3.036, 30.239], ["Al", 4.75, 6.897, 30.239], ["Al", 11.787, 0.141, 30.239], ["Al", 0.754, 4.001, 30.239], ["Al", 1.992, 7.862, 30.239], ["Al", 9.028, 1.106, 30.239], ["Al", -2.005, 4.966, 30.239], ["Al", -0.766, 8.827, 30.239], ["Al", 6.27, 2.071, 30.239], ["Al", 7.508, 5.932, 30.239], ["Al", -3.525, 9.792, 30.239], ["Ru", -4.731, 9.618, 15.12], ["Ru", 0.227, 1.519, 14.984], ["Ru", -0.426, 4.018, 14.799], ["Ru", -1.121, 6.507, 15.035], ["Ru", -1.978, 9.022, 15.134], ["Ru", 2.906, 0.923, 15.108], ["Ru", 2.083, 3.439, 14.963], ["Ru", 1.42, 5.926, 15.051], ["Ru", 0.658, 8.594, 15.135], ["Ru", 5.569, 0.488, 15.179], ["Ru", 4.69, 2.981, 15.135], ["Ru", 4.023, 5.508, 15.135], ["Ru", 3.209, 8.034, 15.126], ["Ru", 8.209, 0.085, 15.129], ["Ru", 7.357, 2.59, 15.135], ["Ru", 6.659, 5.116, 15.136], ["Ru", 5.796, 7.583, 15.191], ["Ru", 4.959, 10.138, 15.106], ["Ru", 10.001, 2.143, 15.008], ["Ru", 9.318, 4.647, 15.056], ["Ru", -3.827, 7.104, 15.134], ["Ru", 6.443, 10.604, 12.911], ["Ru", -0.835, 2.523, 12.797], ["Ru", -1.577, 5.094, 12.82], ["Ru", -2.356, 7.589, 12.93], ["Ru", -3.182, 10.084, 12.947], ["Ru", 1.8, 1.968, 12.863], ["Ru", 1.047, 4.536, 12.808], ["Ru", 0.268, 7.093, 12.899], ["Ru", -0.552, 9.607, 12.95], ["Ru", 4.415, 1.49, 12.941], ["Ru", 3.628, 4.012, 12.918], ["Ru", 2.855, 6.562, 12.943], ["Ru", 2.053, 9.121, 12.961], ["Ru", 7.027, 1.035, 12.957], ["Ru", 6.225, 3.543, 12.957], ["Ru", 5.46, 6.07, 12.962], ["Ru", 4.646, 8.598, 12.964], ["Ru", 9.63, 0.536, 12.911], ["Ru", 8.826, 3.072, 12.897], ["Ru", 8.077, 5.59, 12.936], ["Ru", 7.266, 8.09, 12.961], ["Ru", -4.653, 9.589, 10.792], ["Ru", 0.345, 1.492, 10.758], ["Ru", -0.446, 4.044, 10.737], ["Ru", -1.227, 6.589, 10.767], ["Ru", -2.03, 9.096, 10.795], ["Ru", 2.968, 0.989, 10.781], ["Ru", 2.178, 3.519, 10.759], ["Ru", 1.391, 6.078, 10.766], ["Ru", 0.587, 8.602, 10.793], ["Ru", 5.576, 0.5, 10.799], ["Ru", 4.778, 3.022, 10.793], ["Ru", 3.993, 5.557, 10.799], ["Ru", 3.193, 8.091, 10.796], ["Ru", 8.18, 0.003, 10.797], ["Ru", 7.375, 2.529, 10.791], ["Ru", 6.591, 5.056, 10.798], ["Ru", 5.802, 7.581, 10.812], ["Ru", 4.992, 10.103, 10.792], ["Ru", 9.977, 2.018, 10.761], ["Ru", 9.197, 4.555, 10.771], ["Ru", -3.854, 7.082, 10.799], ["Ta", 1.007, 6.839, 17.319], ["Ta", -2.054, 6.775, 17.345], ["Ta", 7.248, 6.692, 17.374], ["Ta", 4.174, 6.734, 17.378], ["Ta", 2.641, 9.36, 17.347], ["Ta", -0.374, 9.407, 17.395], ["Ta", -3.359, 9.409, 17.304], ["Ta", 5.806, 9.352, 17.382], ["Ta", 10.079, 1.262, 17.324], ["Ta", 7.028, 1.326, 17.402], ["Ta", 4.08, 1.397, 17.363], ["Ta", 1.123, 1.481, 17.265], ["Ta", -0.615, 4.12, 17.25], ["Ta", 8.654, 3.913, 17.325], ["Ta", 5.691, 4.017, 17.301], ["Ta", 2.67, 4.137, 17.27], ["N", 1.177, 8.553, 18.757], ["N", -1.931, 8.465, 18.708], ["N", 7.346, 8.516, 18.583], ["N", 4.234, 8.543, 18.626], ["N", 8.525, 0.464, 18.718], ["N", 5.569, 0.481, 18.793], ["N", 2.466, 0.523, 18.67], ["N", 11.751, 0.583, 18.489], ["N", 10.271, 3.157, 18.588], ["N", 7.087, 3.058, 18.719], ["N", 4.053, 3.233, 18.578], ["N", 0.993, 3.271, 18.455], ["N", -0.5, 5.818, 18.567], ["N", 8.777, 5.773, 18.634], ["N", 5.657, 5.817, 18.623], ["N", 2.582, 5.878, 18.559], ["Ta", 2.781, 7.586, 19.915], ["Ta", -0.364, 7.563, 19.906], ["Ta", -3.56, 7.607, 19.939], ["Ta", 5.769, 7.632, 19.889], ["Ta", 4.364, 10.302, 19.898], ["Ta", 1.263, 10.234, 20.243], ["Ta", -1.857, 10.22, 19.911], ["Ta", -4.922, 10.278, 19.892], ["Ta", -0.451, 2.286, 19.864], ["Ta", 8.732, 2.296, 19.883], ["Ta", 5.439, 2.317, 19.89], ["Ta", 2.45, 2.345, 19.848], ["Ta", 1.082, 5.007, 19.785], ["Ta", -1.969, 4.93, 19.97], ["Ta", 7.184, 4.891, 19.806], ["Ta", 4.107, 4.977, 19.926], ["Ni", 5.787, 4.369, 22.002], ["Ni", 6.648, 8.525, 22.084], ["Ni", 1.661, 1.404, 22.076], ["Ni", 2.456, 5.548, 22.024], ["Ni", 3.918, 9.104, 22.083], ["Ni", 10.616, 2.666, 22.027], ["Ni", -0.037, 6.158, 22.054], ["Ni", 1.221, 10.284, 22.721], ["Ni", 8.296, 3.738, 22.035], ["Ni", -2.346, 7.276, 22.049], ["Ni", 4.386, 0.806, 22.104], ["Al", 7.579, 6.178, 22.147], ["Al", -3.43, 9.632, 22.164], ["Al", 3.603, 3.191, 22.152], ["Al", 4.628, 6.723, 22.154], ["Al", 11.706, 0.303, 22.174], ["Al", 0.643, 3.732, 22.12], ["Al", 1.74, 7.924, 22.316], ["Al", 8.985, 0.912, 22.246], ["Al", -2.013, 4.967, 22.573], ["Al", -0.707, 9.004, 22.241], ["Al", 6.536, 2.011, 22.294], ["Ni", 6.128, 6.427, 24.152], ["Ni", -4.896, 10.273, 24.117], ["Ni", 2.119, 3.503, 24.138], ["Ni", 3.374, 7.328, 24.185], ["Ni", 10.407, 0.644, 24.243], ["Ni", -0.537, 4.397, 24.3], ["Ni", 0.579, 8.414, 24.379], ["Ni", 7.676, 1.523, 24.372], ["Ni", 8.793, 5.527, 24.303], ["Ni", -2.139, 9.285, 24.243], ["Ni", 4.893, 2.604, 24.173], ["Al", -4.139, 7.889, 24.162], ["Al", 2.908, 1.11, 24.159], ["Al", 4.126, 4.961, 24.134], ["Al", 5.362, 8.821, 24.156], ["Al", 0.133, 2.039, 24.16], ["Al", 1.345, 5.918, 24.186], ["Al", 2.728, 9.709, 24.334], ["Al", 9.598, 3.019, 24.247], ["Al", -1.334, 6.904, 24.257], ["Al", 5.53, 0.225, 24.35], ["Al", 6.914, 4.012, 24.171], ["Ni", 6.735, 8.362, 26.211], ["Ni", 1.529, 1.567, 26.207], ["Ni", 2.77, 5.459, 26.203], ["Ni", 4.051, 9.281, 26.266], ["Ni", -1.205, 2.567, 26.228], ["Ni", 0.021, 6.422, 26.232], ["Ni", 1.233, 10.274, 26.267], ["Ni", 8.241, 3.506, 26.226], ["Ni", -2.805, 7.362, 26.231], ["Ni", 4.208, 0.652, 26.275], ["Ni", 5.489, 4.472, 26.197], ["Al", -3.545, 9.787, 26.206], ["Al", 3.497, 3.05, 26.196], ["Al", 4.763, 6.883, 26.202], ["Al", 11.809, 0.143, 26.206], ["Al", 0.8, 3.987, 26.241], ["Al", 2.021, 7.845, 26.251], ["Al", 9.068, 1.098, 26.276], ["Al", -2.005, 4.964, 26.225], ["Al", -0.807, 8.834, 26.28], ["Al", 6.24, 2.089, 26.251], ["Al", 7.46, 5.943, 26.243]]}, "forms_with_N_moved_into_an_interface": {"method": "A separate search moved N from the plane just beneath either Ta face into the interface, and left vacancies. An N counts as moved if it ends beyond the outer Ta plane's mean height. In 270 relaxations, the learned potentials PET-MAD-XS and PET-MAD varied how many moved, their places and the crystals' translation. r²SCAN relaxed their lowest form for 2 counts of moved N. The share between the two faces is the potentials' choice, and an energy covers both. N wasn't taken from deeper planes or dissolved in a neighbour, so a lower form may well exist, and no barrier was calculated. The single points, transmissions and partings are made as for the given form, and the last two only where this one is lower.", "r²SCAN_energy_over_the_lowest_ideal_form_on_the_relaxations'_k_points_J_m2": {"0 N at the lower face and 1 at the upper": 0.06, "0 N at the lower face and 2 at the upper": 0.14}, "the_lowest": {"form": "At TaN | upper NiAl, 1 N, for a plane's 16, lies 1.1 Å beyond the mean height of the TaN's outer Ta plane, and 2.0 Å from the nearest atom (Al) of the other material.", "single_point_energy_over_the_given_form_J_m2": {"r²SCAN": 0.06, "PBEsol": 0.06, "RPBE": 0.05}}}, "run_times": ["r²SCAN relaxation of a bulk crystal, in our DFT code, 3 runs (2 atoms): 6 to 10 s each on 8 vCPUs (AMD EPYC).", "r²SCAN relaxation of the bulk crystals on their common plane lattice, in our DFT code (2 atoms): 175 s on 16 vCPUs (Intel Xeon).", "search for the stack's forms with the learned potentials PET-MAD-XS and PET-MAD, 2 runs (263 atoms): 1,281 to 1,302 s each on 16 vCPUs (AMD EPYC, Intel Xeon).", "r²SCAN relaxation of the stack, in our DFT code, 8 runs (261 to 263 atoms): 67 to 223 s each on one H100.", "r²SCAN single point of a strained bulk crystal, in our DFT code, 2 runs (2 atoms): 50 to 53 s each on 16 vCPUs (AMD EPYC, Intel Xeon).", "r²SCAN single point, in our DFT code, 6 runs (105 to 263 atoms): 45 to 223 s each on one H100.", "r²SCAN relaxation of one of the parted halves, in our DFT code, 3 runs (110 to 158 atoms): 12 to 48 s each on one H100.", "r²SCAN relaxation of one of the parted halves, in our DFT code (105 atoms): 197 s on 16 vCPUs (AMD EPYC 9R45).", "r²SCAN single point, in our DFT code, in which at least one calculation stopped for want of memory: 1,066 s on 16 vCPUs (Intel Xeon).", "PBEsol relaxation of a bulk crystal, in our DFT code (2 atoms): 10 s on 8 vCPUs (AMD EPYC).", "PBEsol relaxation of a bulk crystal, in our DFT code (2 atoms): 7 s on 16 vCPUs (AMD EPYC).", "PBEsol single point, in our DFT code, in which at least one calculation stopped for want of memory: 223 s on 16 vCPUs (AMD EPYC).", "PBEsol single point, in our DFT code, 6 runs (105 to 263 atoms): 37 to 109 s each on one H100.", "RPBE relaxation of a bulk crystal, in our DFT code (2 atoms): 10 s on 8 vCPUs (AMD EPYC).", "RPBE relaxation of a bulk crystal, in our DFT code (2 atoms): 10 s on 16 vCPUs (AMD EPYC).", "RPBE single point, in our DFT code, in which at least one calculation stopped for want of memory: 212 s on 16 vCPUs (AMD EPYC).", "RPBE single point, in our DFT code, 6 runs (105 to 263 atoms): 34 to 131 s each on one H100.", "r²SCAN transmission in our DFT code (478 atoms): 705 s on one H100.", "PBEsol transmission in our DFT code (478 atoms): 480 s on one H100.", "LAK transmission in our DFT code (478 atoms): 905 s on one H100.", "search for forms with N moved into an interface with the learned potentials PET-MAD-XS and PET-MAD (263 atoms): 1,113 s on 16 vCPUs (Intel Xeon)."]}